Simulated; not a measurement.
{"formula": "Na3Cd4F12", "space_group": "Im-3", "property": "plasma frequency and Fermi velocity", "method": {"name": "r²SCAN", "program": "The DFT code and BoltzTraP2 26.3.1", "known_error": "In our tests on 28 metals, its plasma frequencies missed the measured ones by 13% in the median and were mostly too high, most of all in the magnets Fe and FeSn, at 1.7 and 2.6 times the measured."}, "notes": ["BoltzTraP2 interpolated the bands from 119 irreducible k-points. The sums over the Fermi surface are at 300 K, without spin–orbit coupling. The plasma frequency is Drude's, unscreened. All electrons are taken to have one mean free path λ, which isn't calculated. Correlations that make electrons heavier are left out."], "caution": "The crystal's structure or ground state is in some doubt; see the notes after the results.", "structure": {"cell": {"a": 8.317}, "sites": [["Na", "6b", 0, 0.5, 0.5], ["Cd", "8c", 0.25, 0.25, 0.25], ["F", "24g", 0, 0.1985, 0.3144]], "relaxed_in": "r²SCAN", "starting_structure": "a calculated one from the Alexandria database"}, "values": {"plasma_frequency_eV": 1.62, "rms_fermi_velocity_1e5_m_per_s": 1.92, "resistivity_times_mean_free_path_1e-16_ohm_m2": 36.8}, "ground_state": {"method": "r²SCAN", "program": "dft", "energy_above_hull_meV_per_atom": 47, "magnetic_order": "none"}, "notes_on_the_results": {"notes": ["On their own k-mesh, these sums have 0.41 states per eV and atom at the Fermi level.", "The remaining notes are on the crystal's structure and ground state.", "By the formula's charges, its anions' p bands have holes, which r²SCAN tends to spread too far. A real crystal would probably trap those, on single anions or between two, and so have a gap."]}, "run_times": {"this_property": ["r²SCAN single point with band energies, 5 runs (19 atoms, 6×6×6 k-mesh): from 7 s (bands at 119 k-points) to 73 s (bands at 320 k-points) on 16 vCPUs, summing to 2.2 min.", "BoltzTraP2, band interpolation and Boltzmann transport, 3 runs (19 atoms, 4 bands): from 2 s (23 irreducible k-points) to 3 s (119 irreducible k-points) on 4 vCPUs (AMD EPYC), summing to 7 s.", "Together these used 35 vCPU-minutes."]}}